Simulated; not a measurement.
{"material": "amorphous In₈₃Hf₁₇ oxide", "family": "amorphous oxide semiconductors", "design": {"base": "In", "second": "Hf", "second_percent": 17, "third": null, "third_percent": 0, "fourth": null, "fourth_percent": 0}, "nominal_atomic_percent": {"Hf": 6.58, "In": 32.11, "O": 61.32}, "method": "The learned potential PET-MAD-S 1.6 cooled 6 melts of about 100 atoms (starting temperature 3100 to 3600 K) at 69 to 610 K/ps, with its pressure corrected to DFT's, to 45% of their starting temperature, and then to 300 K in a few ps. r²SCAN+rVV10 then relaxed each glass's atoms and volume at 0 K. Springs kept the hot anions from pairing. So fast a quench leaves more disorder than a real glass has, and the composition may really crystallise or unmix. VASP then calculated the cells in r²SCAN+rVV10 at one k-point, without spin. A cell counts as relaxed if no force is over 0.15 eV/Å. A learned potential proposes how the ions follow a strain or a field, and directions in which it slides are pinned. That can leave one cell's modulus a fifth too high. The moduli are Voigt's averages, an upper bound. Neighbours are counted within 1.32 times the cation's usual distance to its three nearest anions, and their means are over the cations. The mean bond length averages each kind of bond's median. The formation energy is from the elements' crystals and molecules, whose runs had their own cutoff and k-meshes, with no correction. The electrons' responses are plain r²SCAN's. ε∞ is from our DFT code, by perturbation theory on a 3×3×3 mesh, with the cells as VASP had relaxed them. The ions' part of κ is VASP's, with Born charges from a finite field at one k-point. The spectrum is VASP's, of independent electrons on a 3×3×3 mesh, with the empty bands raised by HSE06's shift. Tauc's line is fitted where α is 30,000 to 200,000 per cm, and no gap is given where it ends well below the cells' lowest transitions. The index is at 633 nm, from our DFT code's ε∞, with that spectrum's dispersion.", "check_against_measurements": {"summary": "Against measurements on dense films and bulk glasses of oxides and oxynitrides, this method's mean error, and its root-mean-square error in a change, were: density 1% low and 5% (45 cases); Young's modulus 18% low and 21% (29 cases); index 1% high and 3% (34 cases); dielectric constant κ 3% low and 37% (76 cases); Tauc gap 13% low and 23% (31 cases, and 1 with no value). Over amorphous materials of all sorts, they were 1% high and 2% for 50 bond lengths, and 1% high and 13% for 53 coordination numbers. No formation energy or thermal conductivity was compared. Those cases had ε∞ from VASP's finite field at one k-point, so the index and κ with our DFT code's ε∞ haven't been compared with measurements.", "properties": {"density": {"bar": "met", "least_change_taken_as_resolved": "12%"}, "Young's modulus": {"bar": "missed, with an error in a change of 21% (23% among films), against a bar of 11% and 64% for predicting no change", "least_change_taken_as_resolved": "26%"}, "refractive index": {"bar": "missed, with an error in a change of 4.1% among films, against a bar of 3.5% and 19% for predicting no change", "least_change_taken_as_resolved": "7%"}, "dielectric constant κ": {"bar": "missed, with an error in a change of 37% (45% among films), against a bar of 15% and 90% for predicting no change", "least_change_taken_as_resolved": "57%"}, "mean bond length": {"bar": "missed, with an error in a change of 2.7% among films, against a bar of 2% and 22% for predicting no change", "least_change_taken_as_resolved": "4%"}, "mean coordination number": {"bar": "missed, with an error in a change of 13% (15% among films), against a bar of 10% and 69% for predicting no change", "least_change_taken_as_resolved": "17%"}}}, "density_g_per_cm3": {"mean": 7.277, "standard_error": 0.056, "cells": 6}, "youngs_modulus_gpa": {"mean": 113.539, "standard_error": 2.977, "cells": 6}, "refractive_index": {"mean": 2.14, "standard_error": 0.005, "cells": 4}, "static_dielectric_constant": {"mean": 16.529, "standard_error": 0.606, "cells": 4}, "mean_coordination": {"mean": 5.753, "standard_error": 0.049, "cells": 6}, "mean_bond_length_angstrom": {"mean": 2.15, "standard_error": 0.003, "cells": 6}, "formation_energy_ev_per_atom": {"mean": -2.146, "standard_error": 0.014, "cells": 6}, "reuss_lower_bound_on_youngs_modulus_gpa": 101.554, "neighbours": {"Hf": {"O": {"number": 6.231, "median_distance_angstrom": 2.099}}, "In": {"O": {"number": 5.656, "median_distance_angstrom": 2.161}}, "O": {"Hf": {"number": 0.664, "median_distance_angstrom": 2.099}, "In": {"number": 2.967, "median_distance_angstrom": 2.161}}}, "notes_on_the_results": {"remarks": ["3 of the 6 melts showed Bragg peaks at first, and ended amorphous only when cooled again, faster.", "HSE06's highest filled and lowest empty levels at Γ, which may be a defect's, lie 2.61, 2.73, 2.78, 2.62 eV apart in the cells. It puts the six levels on each side of the gap 1.06 eV further apart, on average, than r²SCAN does.", "No Tauc gap is given, since the fitted line ends below the cells' lowest transitions.", "The cells' own indices are 2.142, 2.148, 2.145, 2.124, and those cells' mean density is 7.287 g/cm³."]}, "run_times": ["r²SCAN response to a field in our DFT code, 4 runs (98 to 101 atoms): 32 to 40 s each on one H100."]}